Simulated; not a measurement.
{"formula": "ScPtSb", "space_group": "F-43m", "property": "point defect", "of": {"defect": "O on Sb's site"}, "method": {"name": "HSE06 supercell at one k-point, with the atoms held where r²SCAN left them after a search in PBEsol, and corrected for its size", "program": "VASP 6.6.1, with our DFT code for the band gap and the permittivities, our DFT code for the step to the valence-band top, and pydefect 0.10.1 for the correction", "known_error": "Twenty donors' levels were 0.13 eV from measured ones on average, but the eight deeper than 0.1 eV were 0.3 off and the worst 1.2. Any check of this hybrid's levels against measurement, here or in the notes, used r²SCAN's step from the supercell's highest filled level to the valence-band top. None was repeated with the hybrid's own step, which is used here. That step is calculated in our DFT code, and is taken to be the same in VASP."}, "notes": ["Each charge's spin was chosen in PBEsol, at a k-point that splits degenerate levels, so a higher one may be the true one. Only the nearest neighbours are listed, so longer bonds may be left out.", "The remaining notes are on the crystal's structure and ground state.", "With spin–orbit coupling a gap in r²SCAN is usually too narrow, so it needn't be nearer the real one than the gap without."], "caution": "Some of these results are doubtful; see the notes after them.", "structure": {"cell": {"a": 6.352}, "sites": [["Sc", "4a", 0, 0, 0], ["Pt", "4c", 0.25, 0.25, 0.25], ["Sb", "4b", 0.5, 0.5, 0.5]], "relaxed_in": "r²SCAN", "starting_structure": "a calculated one from the Materials Project"}, "values": {"host_band_gap_eV": 0.94, "stable_charges": [0, -1, -2, -3], "transition_levels": [{"charges": "0/-1", "above_valence_band_eV": null, "below_conduction_band_eV": null}, {"charges": "-1/-2", "above_valence_band_eV": 0.47, "below_conduction_band_eV": 0.47}, {"charges": "-2/-3", "above_valence_band_eV": 0.69, "below_conduction_band_eV": 0.25}]}, "ground_state": {"method": "r²SCAN", "program": "our DFT code", "energy_above_hull_meV_per_atom": 0, "magnetic_order": "none"}, "notes_on_the_results": {"notes": ["Charges from +1 to −3 were calculated, in a supercell of 48 atoms whose images lie 11.0 Å apart. There, at one mean-value k-point, away from Γ, VASP relaxed 21 defect structures with PBEsol, and then, with r²SCAN, the best at each charge that the defect held. A relaxation stops, often at its first step in the second functional, once it is predicted to gain under 4 meV more in the first or 8 meV in the second, and that gain is counted. One that runs out of steps may have up to 50 meV left. The size correction (after Kumagai and Oba) uses a static permittivity of 18.7.", "VASP then ran HSE06 on five of the defect's structures and on the perfect cell, with the atoms held. Those are the states that were stable in r²SCAN or might become so, and the hybrid hasn't tested any other charge. The valence-band top is the perfect cell's highest level, moved by HSE06's own step from its k-point to the true top, and the gap of 0.9 eV is HSE06's by our DFT code. These values leave out spin–orbit coupling, which narrows the ground state's gap by 0.16 eV. The step from the perfect cell's highest filled level to the valence-band top is 0.58 eV, by two HSE06 runs in our DFT code on r²SCAN's structures: the perfect supercell at its one k-point, and the crystal's own cell on a k-mesh. Having only one k-point shifts that level, usually downwards through the exact exchange, and counting the step from it cancels that error.", "A carrier is widely spread in the hybrid. In so small a cell its exchange with itself and the size correction then make its level too deep, so that isn't settled. In our tests such acceptors came out 0.15 to 0.35 eV deeper than measured.", "As the Fermi level rises through the gap, the defect's charge goes from 0 to −1, then −2, then −3. (0/−1) isn't settled, and came out 0.03 eV above the valence-band top and 0.91 eV below the conduction-band bottom. (−1/−2) lies 0.47 eV above the valence-band top and 0.47 eV below the conduction-band bottom. (−2/−3) lies 0.69 eV above the valence-band top and 0.25 eV below the conduction-band bottom. No positive state was found to be stable in the gap (though the crossing (+1/0) lies only 0.30 eV inside the valence band).", "Counting from the valence-band top, the study from r²SCAN's energies, in the same gap, has (0/−1) shallow, about 0.021 eV from the valence-band top by a hydrogen-like model; (−1/−2) at 0.41 eV; (−2/−3) at 0.64 eV.", "At a charge of 0, with one unpaired electron and 58% of the atoms' spin on four Sc and one Pt, it has 3 Sc at 2.09 Å and 1 Pt at 2.94 Å, where Sb had 4 Pt at 2.75 Å and 6 Sc at 3.18 Å (of which 3 Sc are now 4.31 Å away and 3 Pt are now 2.99 to 4.40 Å away), and lies 1.6 Å off the site. At a charge of −1, it has 3 Sc at 2.06 Å, where Sb had 4 Pt at 2.75 Å and 6 Sc at 3.18 Å (of which 3 Sc are now 4.37 Å away and 4 Pt are now 2.98 to 4.42 Å away), and lies 1.7 Å off the site. At a charge of −2, with one unpaired electron and 56% of the atoms' spin on three Sc and one Pt, it has 3 Sc at 2.00 to 2.06 Å, where Sb had 4 Pt at 2.75 Å and 6 Sc at 3.18 Å (of which 3 Sc are now 4.41 to 4.48 Å away and 4 Pt are now 3.00 to 4.54 Å away), and lies 1.8 Å off the site. At a charge of −3, with two unpaired electrons and 66% of the atoms' spin on five Sc and three Pt, it has 3 Sc at 2.00 to 2.03 Å, where Sb had 4 Pt at 2.75 Å and 6 Sc at 3.18 Å (of which 3 Sc are now 4.50 to 4.52 Å away and 4 Pt are now 3.05 to 4.66 Å away), and lies 1.9 Å off the site.", "At a charge of 0 a carrier has a wide orbital, which in so small a cell gains up to 0.13 eV too much by exchange with itself, so it may be bound that much less.", "That near the conduction-band bottom, and at so high a charge, (−2/−3) may not lie in the gap at all, given the error of the correction for the cell's size.", "The charge −2 is stable by only 0.11 eV, which is within this method's error, so it may not be stable at all.", "The remaining notes are on the crystal's structure and ground state.", "Without spin–orbit coupling, a narrow gap in r²SCAN of a compound of Sb, Te, Hg or Tl can be too wide as well as too narrow."]}, "run_times": {"this_property": ["Our DFT code, r²SCAN single point (3 atoms, 5×5×5 k-mesh): 4 s on 4 vCPUs (Intel Xeon).", "Our DFT code, HSE06 single point (3 atoms, 6×6×6 k-mesh): 6 s on 16 vCPUs (AMD EPYC).", "Our DFT code, r²SCAN single point with band energies (3 atoms, 7×7×7 k-mesh, bands at 4 k-points): 6 s on 4 vCPUs (AMD EPYC).", "Our DFT code, r²SCAN DFPT Γ-point phonons, permittivity and Born charges with their ground state (3 atoms, 7×7×7 k-mesh, further k-points of its own for the field's response): 21 s on 4 vCPUs (Intel Xeon).", "pydefect, finite-size charge corrections, 27 runs: 1 to 5 s each on 4 vCPUs, summing to 58 s.", "Our DFT code, HSE06 single point of the perfect supercell for the step to the valence-band top (48 atoms, 1 k-point): 25 s on 16 vCPUs (Intel Xeon).", "Our DFT code, HSE06 single point with band edges for the step to the valence-band top (3 atoms, 392 k-points): 17 s on 16 vCPUs (Intel Xeon).", "Its runs, timed or not, include those on the perfect crystal, and the semilocal search for the defect's structures."]}}